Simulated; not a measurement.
{"formula": "Dy2Fe2Si2C", "space_group": "C2/m", "property": "altermagnetism and spin splitting", "method": {"name": "r²SCAN", "program": "our DFT code", "known_error": "Its classing of a given order agreed with a second analysis for all 137 antiferromagnets in our tests, so it is as sure as the calculated order and structure."}, "notes": ["In the calculated order, spins are opposed in half of the Fe–Fe pairs at 2.92 Å and in all at 3.58 Å. The real crystal's pattern can be another.", "The class leaves out the moments of the 4f electrons that are held in the core, and so holds only while those have no order of their own.", "The remaining notes are on the crystal's structure and ground state.", "Dy is calculated as trivalent, with its 4f electrons held in the core, so their moment and levels are left out. Its PAW file is pslibrary's, regenerated with an added f projector that was set by agreement with VASP.", "r²SCAN can give a metal moments that are too large, or that the real one lacks, and can choose the wrong order."], "caution": "The crystal's structure or ground state is in some doubt; see the notes after the results.", "structure": {"cell": {"a": 10.674, "b": 3.93, "c": 6.788, "beta": 130.13}, "sites": [["Dy", "4i", 0.4415, 0, 0.7076], ["Fe", "4i", 0.2011, 0, 0.098], ["Si", "4i", 0.1589, 0, 0.7132], ["C", "2a", 0, 0, 0]], "relaxed_in": "r²SCAN", "starting_structure": "a calculated one from the Materials Project"}, "values": {"is_altermagnet_without_4f_moments": false, "largest_spin_moment_within_a_sphere_without_4f_moments_μB": 1.44}, "ground_state": {"method": "r²SCAN", "program": "our DFT code", "energy_above_hull_meV_per_atom": 0, "magnetic_order_without_4f_moments": "antiferromagnetic"}, "notes_on_the_results": {"notes": ["It isn't an altermagnet, since a translation takes one spin's atoms to the other's, which makes the two spins' bands the same at every k-point. None of the orders that were searched is one.", "The remaining notes are on the crystal's structure and ground state.", "In its magnetic order, a distortion shifts atoms by up to 0.02 Å, which is averaged out in the structure that is given."]}}